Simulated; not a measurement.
{"formula": "Mg3Se2S", "space_group": "Cc", "property": "point defect", "of": {"defect": "S on Se's site", "site": ["Se", "4a", 0.3824, 0.2525, 0.6336]}, "method": {"name": "r²SCAN+rVV10 supercell at one k-point, searched from several starting structures in PBEsol, corrected for its size, and set against HSE06's band edges", "program": "VASP 6.6.1, with our DFT code for the band edges and the permittivity, and pydefect 0.10.1 for the correction", "known_error": "This sort of defect wasn't checked systematically, but donors' levels deeper than 0.1 eV were 0.4 eV from measured ones on average, and anion vacancies' 0.6 eV; formation energies were 0.5 eV off for Schottky and Frenkel pairs, nearly all in halides, and a like calculation of neutral oxygen vacancies was 0.8 eV off."}, "notes": ["An electron that might trap itself beside it wasn't sought. Only the nearest neighbours are listed, so longer bonds may be left out. HSE06 often makes so wide a gap too narrow, by a few tenths of an eV or, in the widest, by over 2 eV, so levels may lie further from one edge or both than is given, and one just inside the true gap may be missed. The edges' error also passes into the formation energies of charged states, and of those with a shallow or localised carrier.", "The remaining notes are on the crystal's structure and ground state.", "The gap in r²SCAN+rVV10 is typically 20 to 30% too narrow, by our tests."], "caution": "Some of these results are doubtful; see the notes after them.", "structure": {"cell": {"a": 7.143, "b": 12.379, "c": 7.138, "beta": 109.4}, "sites": [["Mg", "4a", 0, 0.0774, 0], ["Mg", "4a", 0.0032, 0.2436, 0.5133], ["Mg", "4a", 0.0176, 0.4162, 0.0138], ["Se", "4a", 0.3811, 0.0839, 0.1337], ["Se", "4a", 0.3824, 0.2525, 0.6336], ["S", "4a", 0.3818, 0.4186, 0.1342]], "relaxed_in": "r²SCAN+rVV10", "starting_structure": "a calculated one from the Alexandria database"}, "values": {"host_band_gap_eV": 3.85, "stable_charges": [0], "transition_levels": [], "formation_energy_with_fermi_level_at_valence_band_top_eV": {"0": 0.1}, "formation_energy_with_fermi_level_in_mid_gap_eV": 0.1, "growth_for_these_energies": {"favours_the_defect": "most", "chemical_potentials_from_elements_at_0_K_eV": {"S": -0.52, "Se": -0.07}, "in_equilibrium_with": ["the phases into which the crystal would decompose, in its place", "solid MgS from the Materials Project", "solid MgSe from the Materials Project"]}}, "ground_state": {"method": "r²SCAN+rVV10", "program": "our DFT code", "energy_above_hull_meV_per_atom": 39, "magnetic_order": "none"}, "notes_on_the_results": {"notes": ["Charges from +2 to −2 were calculated, in a supercell of 48 atoms whose images lie 10.9 Å apart. There, at one mean-value k-point, away from Γ, VASP relaxed 18 defect structures with PBEsol, and then, with r²SCAN+rVV10, the best at each charge that the defect held. A relaxation stops, often at its first step in the second functional, once it is predicted to gain under 4 meV more in the first or 8 meV in the second, and that gain is counted. One that runs out of steps may have up to 50 meV left. The size correction (after Kumagai and Oba) uses a static permittivity of 6.5. Of two sites it is on the one that is lowest at a charge of 0, by 0.00 eV in PBEsol. Its other charges were started only there, and on another site its levels may differ.", "Aligned by the mean electrostatic potential, HSE06's valence-band top lies 0.36 eV below r²SCAN+rVV10's, and its conduction-band bottom 0.03 eV above r²SCAN+rVV10's, whose gap is 3.46 eV with the supercell's settings. Unless it is said below, a deep level stays put while those edges move, so its depth changes by that edge's shift.", "At a charge of 0, it has 4 Mg at 2.47 Å, where Se had 4 Mg at 2.56 Å. At a charge of +1 the defect has the localised hole. 51% of its orbital is on one Se, with 21% in all on two more Se nearby. The first Se's 4 bonds to Mg, of 2.57 Å, lengthen by between 0.08 and 0.24 Å.", "These energies put the crystal 39 meV per atom above its competing phases of other formulas, so it is taken as level with them, which narrows the chemical potentials' range or fixes them.", "The following capture's numbers are only for information, and aren't settled, since the energy of one of its two charges isn't. At a charge of +1 the defect can capture an electron from the conduction-band bottom, which frees 3.62 eV. The atoms then move, by 2.3 amu^½ Å in mass-weighted distance, and give 0.44 eV to phonons, so the emission peaks at 3.18 eV. Of that relaxation, 0.12 eV is the correction for the cell's size, mostly for the ions' polarisation beyond it. The motion and its forces are only those within the cell. By the forces that set off that motion, the phonons' mean energy is 32 meV, and so the Huang–Rhys factor is 14. That makes the band 0.28 eV wide at half its height in the cold, and 0.38 eV at 300 K. The two states' parabolas cross 5.7 eV up, which is the classical barrier to capture without light. Any error in HSE06's gap passes into these energies.", "A hole traps itself beside it by 0.23 eV, and in the perfect crystal by perhaps 0.17 eV, so the defect hardly binds it, and the energy and levels at a charge of +1 aren't counted.", "These numbers aren't settled, and are only for information. With the Fermi level at the valence-band top, the formation energy came out at 1.03 eV at a charge of +2 and −0.13 eV at +1. A localised carrier's energy is from an orbital of the distorted cell without it, and moves with its band edge from r²SCAN to HSE06. Counted from the valence-band top, the runs put the level (+1/0) at 0.23 eV."]}, "run_times": {"this_property": ["Our DFT code, r²SCAN single point (12 atoms, 36 k-points): 11 s on 4 vCPUs (Intel Xeon Platinum 8488C).", "Our DFT code, r²SCAN single point (12 atoms, 135 k-points): 3 s on one H100 GPU.", "Our DFT code, r²SCAN single point with band energies, 3 runs (12 atoms): from 11 s (36 k-points, bands at 13 k-points) to 34 s (36 k-points, bands at 78 k-points) on 4 vCPUs, summing to 62 s.", "Our DFT code, HSE06 single point with band energies (12 atoms, 3×3×3 k-mesh, bands at 3 k-points): 65 s on 16 vCPUs (AMD EPYC).", "Our DFT code, r²SCAN DFPT Γ-point phonons, permittivity and Born charges with their ground state (12 atoms, 36 k-points, further k-points of its own for the field's response): 52 s on 16 vCPUs (AMD EPYC).", "pydefect, finite-size charge corrections, 22 runs: 2 to 4 s each on 4 vCPUs, summing to 55 s.", "Its runs, timed or not, include those on the perfect crystal, and any on an element, but not those behind its hull of competing phases."]}}